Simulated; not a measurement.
{"formula": "Ca2Ag5Au4", "space_group": "Fmmm", "property": "plasma frequency and Fermi velocity", "method": {"name": "r²SCAN", "program": "The DFT code and BoltzTraP2 26.3.1", "known_error": "In our tests on 28 metals, its plasma frequencies missed the measured ones by 13% in the median and were mostly too high, most of all in the magnets Fe and FeSn, at 1.7 and 2.6 times the measured."}, "notes": ["BoltzTraP2 interpolated the bands from 1024 irreducible k-points. The sums over the Fermi surface are at 300 K, without spin–orbit coupling. The plasma frequency is Drude's, unscreened. All electrons are taken to have one mean free path λ, which isn't calculated. Correlations that make electrons heavier are left out."], "values": {"plasma_frequency_eV": 5.1, "rms_fermi_velocity_1e5_m_per_s": 8.43, "resistivity_times_mean_free_path_1e-16_ohm_m2": 16.8, "lowest_plasma_frequency_eV": 4.36, "highest_plasma_frequency_eV": 5.99, "resistivity_times_mean_free_path_along_best_axis_1e-16_ohm_m2": 12.5, "resistivity_times_mean_free_path_along_worst_axis_1e-16_ohm_m2": 20.9}, "structure": {"cell": {"a": 5.55, "b": 9.26, "c": 18.464}, "sites": [["Ca", "8i", 0, 0, 0.3643], ["Ag", "4a", 0, 0, 0], ["Ag", "8e", 0.25, 0.25, 0], ["Ag", "8f", 0.25, 0.25, 0.25], ["Au", "16m", 0, 0.16, 0.1281]], "relaxed_in": "r²SCAN", "starting_structure": "a calculated one from the Alexandria database"}, "ground_state": {"method": "r²SCAN", "program": "dft", "energy_above_hull_meV_per_atom": 97, "magnetic_order": "none"}, "notes_on_the_results": {"notes": ["The plasma frequency is 5.99 eV along c, 4.79 along b and 4.36 along a, with a root mean square of 5.10. On their own k-mesh, these sums have 0.30 states per eV and atom at the Fermi level.", "The resistivity times λ is 12.5 × 10⁻¹⁶ Ω m² along c, 19.5 along b and 20.9 along a, with a harmonic mean of 16.8."]}, "run_times": {"this_property": ["r²SCAN single point with band energies, 8 runs (11 atoms, 240 k-points): from 8 s (bands at 66 k-points) to 83 s (bands at 320 k-points) on 16 vCPUs, summing to 5.2 min.", "BoltzTraP2, band interpolation and Boltzmann transport, 4 runs (11 atoms, 6 bands): from 7 s (66 irreducible k-points) to 14 s (1,024 irreducible k-points) on 4 vCPUs (Intel Xeon), summing to 39 s.", "Together these used 86 vCPU-minutes."]}}